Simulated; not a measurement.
{"formula": "KNaCuCl3", "space_group": "Cmcm", "property": "spin–orbit splittings at the band edges", "method": {"name": "r²SCAN with spin–orbit coupling", "program": "dft", "known_error": "In our tests on 11 semiconductors with no atom heavier than tellurium, r²SCAN's split-off energies were typically 5% under the measured ones (in Carrier and Wei, arXiv:cond-mat/0403409), while its gaps are usually too narrow, and its spin splittings have had only one test against measurement (Sakano et al., arXiv:1205.3005)."}, "notes": ["The bands, and so the gap, were made self-consistent with spin–orbit coupling, with no atom moved.", "The crystal has an inversion, which with time reversal keeps every level twofold, so no band's spins are split.", "The remaining notes are on the crystal's structure and ground state.", "r²SCAN binds monovalent Cu in halides too weakly against divalent Cu and the metal, by 0.3 to 0.5 eV for each Cu atom in our tests against measurement. So it makes the real CuCl, CuBr and CuI unstable, and halides with less Cu too stable.", "r²SCAN puts Cu's and Ag's filled d levels too high, so such a compound's gap is typically 1 to 2 eV too narrow, and can close."], "caution": "Some of these results are doubtful; see the notes after them.", "values": {"r²SCAN_gap_without_the_coupling_eV": 2.76, "r²SCAN_gap_with_the_coupling_eV": 2.72, "valence_top_at": "Γ", "conduction_bottom_at": "Γ", "valence_spin_splitting_meV": 0, "valence_spin_splitting_coefficient_α_eV_Å": 0, "conduction_spin_splitting_meV": 0, "conduction_spin_splitting_coefficient_α_eV_Å": 0}, "structure": {"cell": {"a": 4, "b": 13.457, "c": 10.5}, "sites": [["K", "4c", 0, 0.2548, 0.25], ["Na", "4a", 0, 0, 0], ["Cu", "4c", 0, 0.5364, 0.25], ["Cl", "4c", 0, 0.9383, 0.25], ["Cl", "8f", 0, 0.367, 0.5697]], "relaxed_in": "r²SCAN", "starting_structure": "a calculated one from the Alexandria database"}, "ground_state": {"method": "r²SCAN", "program": "dft", "energy_above_hull_meV_per_atom": 17, "magnetic_order": "none"}, "notes_on_the_results": {"notes": ["Without the coupling, the valence edge at Γ has three levels within 60 meV. With it, the second pair of levels there lies 43 meV lower than the first, and the third 94 meV lower. The closest fit to one threefold level has a split-off energy of 60 meV. That doesn't count as a value, since without the coupling another level lies only 8.4 meV beyond them, and may be among those pairs.", "Without the coupling, the conduction edge isn't a threefold level that lies clear of the other bands, so it gets no split-off energy."]}, "run_times": {"this_property": ["r²SCAN+SOC single point with band energies (12 atoms, 48 k-points, with a search for the band edges over many further k-points): 16 s on 16 vCPUs (Intel Xeon)."]}}